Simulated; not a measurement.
{"series": "Capture at the levels of Ni_Si in 3C-SiC", "what_changes": "the charge", "about": "These values are gathered from the members' own records, and the series may have further members that aren't given here. A pair of members is compared in the methods that have both. The methods disagree on it if two put it in opposite orders, each by more than any stated margin, and it's otherwise too close to tell if one is within that margin. Signs are counted likewise. A percentage is null where the mean size is within the margin. Agreement between methods doesn't show that they're right.", "quantities": [{"quantity": "the level above the valence band, in eV", "methods_and_checks": ["DFT, in supercells of 120 to 224 sites, with the screened hybrid HSE06, r²SCAN with 1/ε∞ of exact exchange (DD-r²SCAN), the middle-range hybrid HISS and plain r²SCAN. Each has its own band edges and its own curves, along the line between the two charges' minima. A small v is a vacancy. HSE06's levels passed their lab check, missing 55 measured ones, mostly in Si, Ge and GaN, by 0.13 eV on average (10% of the gap), while HISS's and r²SCAN's failed it. HSE06's differences within a host missed by 0.14 eV, nearly their own mean size, its only three in oxides were about 0.4 eV too shallow, and no gate oxide or silicon nitride was checked."], "members": [{"member": "(+2/+1)", "HSE06": 0.08, "DD-r²SCAN": 0.2, "HISS": 0.1, "r²SCAN": 0.01}, {"member": "(+1/0)", "HSE06": 0.5, "DD-r²SCAN": 0.61, "HISS": 0.56, "r²SCAN": 0.41}, {"member": "(0/-1)", "HSE06": 0.93, "DD-r²SCAN": 1.06, "HISS": 1.08, "r²SCAN": 0.85}], "agreement": {"margin": 0.03, "all methods": {"on_each_member's_sign": {"agree": 2, "disagree": 0}, "on_each_pair's_order": {"agree": 3, "disagree": 0}}, "DD-r²SCAN against HSE06": {"on_each_member's_sign": {"agree": 3, "disagree": 0}, "on_each_pair's_order": {"agree": 3, "disagree": 0}, "mean_difference": 0.12, "mean_absolute_difference_as_percent_of_the_mean_size": 23.8, "mean_absolute_difference_in_changes_between_members_as_percent_of_their_mean_size": 2.4}, "HISS against HSE06": {"on_each_member's_sign": {"agree": 3, "disagree": 0}, "on_each_pair's_order": {"agree": 3, "disagree": 0}, "mean_difference": 0.0767, "mean_absolute_difference_as_percent_of_the_mean_size": 15.2, "mean_absolute_difference_in_changes_between_members_as_percent_of_their_mean_size": 15.3}, "r²SCAN against HSE06": {"on_each_member's_sign": {"agree": 2, "disagree": 0}, "on_each_pair's_order": {"agree": 3, "disagree": 0}, "mean_difference": -0.08, "mean_absolute_difference_as_percent_of_the_mean_size": 15.9, "mean_absolute_difference_in_changes_between_members_as_percent_of_their_mean_size": 2.4}}}, {"quantity": "the mean of the two charges' relaxation energies, in eV", "methods_and_checks": ["DFT, in supercells of 120 to 224 sites, with the screened hybrid HSE06, r²SCAN with 1/ε∞ of exact exchange (DD-r²SCAN), the middle-range hybrid HISS and plain r²SCAN. Each has its own band edges and its own curves, along the line between the two charges' minima. A small v is a vacancy. These missed their lab check: 20 in HSE06, mostly in GaN, were too large by 0.17 eV on average (53% of their mean), as an offset and not a factor, though changes within a host were good to 28%."], "members": [{"member": "(+2/+1)", "HSE06": 0.25, "DD-r²SCAN": 0.25, "HISS": 0.3, "r²SCAN": 0.2}, {"member": "(+1/0)", "HSE06": 0.28, "DD-r²SCAN": 0.28, "HISS": 0.31, "r²SCAN": 0.23}, {"member": "(0/-1)", "HSE06": 0.27, "DD-r²SCAN": 0.27, "HISS": 0.29, "r²SCAN": 0.25}], "agreement": {"margin": 0.03, "all methods": {"on_each_member's_sign": {"agree": 3, "disagree": 0}, "on_each_pair's_order": {"agree": 0, "disagree": 0, "too_close_to_tell": 3}}, "DD-r²SCAN against HSE06": {"on_each_member's_sign": {"agree": 3, "disagree": 0}, "on_each_pair's_order": {"agree": 0, "disagree": 0, "too_close_to_tell": 3}, "mean_difference": 0.0, "mean_absolute_difference_as_percent_of_the_mean_size": 0.0, "mean_absolute_difference_in_changes_between_members_as_percent_of_their_mean_size": null}, "HISS against HSE06": {"on_each_member's_sign": {"agree": 3, "disagree": 0}, "on_each_pair's_order": {"agree": 0, "disagree": 0, "too_close_to_tell": 3}, "mean_difference": 0.0333, "mean_absolute_difference_as_percent_of_the_mean_size": 12.5, "mean_absolute_difference_in_changes_between_members_as_percent_of_their_mean_size": null}, "r²SCAN against HSE06": {"on_each_member's_sign": {"agree": 3, "disagree": 0}, "on_each_pair's_order": {"agree": 0, "disagree": 0, "too_close_to_tell": 3}, "mean_difference": -0.04, "mean_absolute_difference_as_percent_of_the_mean_size": 15.0, "mean_absolute_difference_in_changes_between_members_as_percent_of_their_mean_size": null}}}, {"quantity": "the classical barrier to capturing an electron, in eV, where the level is in the gap and the curves give one under 2.5", "methods_and_checks": ["DFT, in supercells of 120 to 224 sites, with the screened hybrid HSE06, r²SCAN with 1/ε∞ of exact exchange (DD-r²SCAN), the middle-range hybrid HISS and plain r²SCAN. Each has its own band edges and its own curves, along the line between the two charges' minima. A small v is a vacancy. These missed their lab check: half of 16 in HSE06 were 0.12 to 2.3 eV where the measured activation energy is under 0.09, so a high one doesn't show that the real capture is slow."], "members": [{"member": "(+2/+1)", "note": "HSE06's is over 2.5."}, {"member": "(+1/0)", "note": "HSE06's and DD-r²SCAN's rest on an extended curve."}, {"member": "(0/-1)", "HSE06": 0.86, "DD-r²SCAN": 1.34, "HISS": 1.65, "r²SCAN": 0.3}]}, {"quantity": "the classical barrier to capturing a hole, in eV, where the level is in the gap and the curves give one under 2.5", "methods_and_checks": ["DFT, in supercells of 120 to 224 sites, with the screened hybrid HSE06, r²SCAN with 1/ε∞ of exact exchange (DD-r²SCAN), the middle-range hybrid HISS and plain r²SCAN. Each has its own band edges and its own curves, along the line between the two charges' minima. A small v is a vacancy. These missed their lab check: half of 16 in HSE06 were 0.12 to 2.3 eV where the measured activation energy is under 0.09, so a high one doesn't show that the real capture is slow."], "members": [{"member": "(+2/+1)", "HSE06": 0.03, "DD-r²SCAN": 0.0, "HISS": 0.03, "r²SCAN": 0.05}, {"member": "(+1/0)", "note": "HSE06's, DD-r²SCAN's and HISS's rest on an extended curve.", "HSE06": 0.07, "DD-r²SCAN": 0.13, "HISS": 0.07}, {"member": "(0/-1)", "note": "HSE06's, DD-r²SCAN's, HISS's and r²SCAN's rest on an extended curve.", "HISS": 0.64}]}]}